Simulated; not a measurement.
{"material": "AlN with Mg on 12.5% of the cation sites and compensating vacancies on 4.17% of the N sites, stress-free", "series": ["AlN with 3n Mg on cation sites and n anion vacancies, in a cell of 48 formula units, stress-free: the number n changes", "Wurtzites with 6 Mg on cation sites and 2 anion vacancies, in a cell of 48 formula units, stress-free: the host changes", "AlN with 6 X on cation sites and 2 anion vacancies, in a cell of 48 formula units, stress-free: the element X changes"], "method": "Plane-wave PAW DFT in our DFT code, with static nuclei, in a neutral periodic cell of 48 formula units, Al42Mg6N46. Structures were searched with the learned potential PET-MAD, which also proposed the steps, and relaxed on r²SCAN+rVV10's forces at the k-point (¼, ¼, ¼). Values in r²SCAN, PBEsol and LDA are each relaxed again in that functional, on its own lattice, and HSE06's are single points on the r²SCAN+rVV10 structures. Energies, gaps and charges are taken on four k-points that include Γ, after a search for lower electronic states, which also tries spin in the main method, and in the others if the gap is narrow. A gap is between the last filled and the first empty level there, a defect's included. The smooth cutoff is centred at 570 eV, or 510 eV in HSE06. The cell's size and c/a are free, and it keeps its hexagonal or cubic shape. The cations are in one fixed quasi-random arrangement. Coordinations are Hoppe's effective ones, with their weighted bond lengths. PET-MAD tried each compensating vacancy or guest anion on each site in turn, separately in each stress-free phase. The layered structure is the wurtzite's own cell, relaxed with each column's mean buckling held at zero, so it needn't be a minimum. Rock salt and zinc blende have a quasi-random arrangement of their own. Two cells' levels are lined up by the mean electrostatic potential at their N atoms. There is no vibrational, surface or interface energy.", "known_errors": ["The checks against measurements give mean differences, for r²SCAN+rVV10 unless another method is named. Our marks were set beforehand. A value's is in brackets, and changes between compositions or stresses have to be within 50% of their size, with 80% going the right way.", "The lattice constant a, against AlScN and GaScN films: 0.8% off on 13 values (mark 1%); the changes are 31% off; 9 of 9 go the right way. This met our marks.", "The ratio c/a, against AlScN, AlBN, GaScN and ZnMgO films: 0.9% off on 20 values (mark 1.5%); the changes are 33% off; 12 of 12 go the right way. This met our marks.", "The HSE06 gap, against AlScN, AlBN, AlYN and ZnMgO films: 12% off on 13 values (mark 10%); the changes are 39% off; 7 of 8 go the right way. This missed our marks.", "The dopant's share past which rock salt is lower than wurtzite, against where it first appears in films: 33% off on 4 values (mark 25%). This missed our marks. It's 49% against 35 to 40% in AlScN, 37% against 58% in ZnMgO, and 19% against 30% in AlCrN.", "Other dopants weren't checked, nor the effects of vacancies or strain.", "VASP's r²SCAN+rVV10 differs by 1% on 7 energies (of 339 meV per formula unit on average).", "In undoped crystals, on 33 energies (of 350 meV per formula unit on average), the differences from the RPA are 3% for r²SCAN+rVV10, 5% for r²SCAN, 9% for PBEsol, 6% for LDA and 4% for HSE06.", "A doped cell's stress-free phases are searched twice, the second time harder. So a lower form may remain.", "Another quasi-random arrangement of the dopants changed 36 energies between phases by 5% on average, and 27 meV per formula unit at most."], "energy_over_the_wurtzite_phase_meV_per_formula_unit": {"layered hexagonal (held flat)": {"r²SCAN+rVV10": 130.0, "r²SCAN": 140.3, "PBEsol": 107.3, "LDA": 101.2, "HSE06": 133.5, "methods_agree_on_the_sign": "yes"}, "rock salt": {"r²SCAN+rVV10": 195.3, "r²SCAN": 234.7, "PBEsol": 123.8, "LDA": 106.4, "HSE06": 196.8, "methods_agree_on_the_sign": "yes"}, "zinc blende": {"r²SCAN+rVV10": 80.1, "r²SCAN": 79.8, "PBEsol": 74.9, "LDA": 76.5, "HSE06": 83.9, "methods_agree_on_the_sign": "yes"}}, "lowest_of_these": {"r²SCAN+rVV10": "wurtzite", "r²SCAN": "wurtzite", "PBEsol": "wurtzite", "LDA": "wurtzite", "HSE06": "wurtzite"}, "changes": {"from": "AlN, stress-free", "the layered hexagonal (held flat) phase's energy over the wurtzite phase's, in meV per formula unit": {"r²SCAN+rVV10": -87.4, "r²SCAN": -87.1, "PBEsol": -77.4, "LDA": -80.0, "HSE06": -82.4, "methods_agree_on_the_sign": "yes"}, "the rock salt phase's energy over the wurtzite phase's, in meV per formula unit": {"r²SCAN+rVV10": -105.6, "r²SCAN": -107.5, "PBEsol": -84.9, "LDA": -87.6, "HSE06": -93.6, "methods_agree_on_the_sign": "yes"}, "the zinc blende phase's energy over the wurtzite phase's, in meV per formula unit": {"r²SCAN+rVV10": 32.2, "r²SCAN": 31.5, "PBEsol": 30.4, "LDA": 31.4, "HSE06": 31.6, "methods_agree_on_the_sign": "yes"}, "the wurtzite phase's gap, in eV": {"r²SCAN+rVV10": -3.69, "r²SCAN": -3.62, "PBEsol": -3.26, "LDA": -3.51, "HSE06": -3.78, "methods_agree_on_the_sign": "yes"}, "the wurtzite phase's last filled and first empty levels, in eV": {"HSE06": [0.25, -3.53]}}, "phases": {"wurtzite": {"search": "PET-MAD relaxed 187 starts, of which 182 kept this phase, and r²SCAN+rVV10 refined 6.", "r²SCAN+rVV10": {"a_A": 3.147, "c_A": 5.002, "c_over_a": 1.589, "mean_u": 0.3873, "least_and_most_buckling_of_a_column_A": [0.07, 0.67], "volume_per_cation_site_A3": 21.45, "by_element": {"Al": {"coordination": 3.9, "bond_A": 1.889, "bader_charge_e": 2.49}, "Mg": {"coordination": 3.2, "bond_A": 1.994, "bader_charge_e": 1.66}, "N": {"coordination": 3.9, "bond_A": 1.897, "bader_charge_e": -2.49}}}, "r²SCAN": {"a_A": 3.151, "c_A": 5.01}, "PBEsol": {"a_A": 3.156, "c_A": 5.012}, "LDA": {"a_A": 3.131, "c_A": 4.972}, "gap_eV": {"r²SCAN+rVV10": 1.2, "r²SCAN": 1.28, "PBEsol": 0.85, "LDA": 0.91, "HSE06": 1.85}, "lowest_sites_found": [{"what": "anion vacancy", "bonded_sites": ["Al", "Mg", "Mg", "Mg"], "nearest_dopant_A": 1.9, "nearest_vacancy_A": 5.9}, {"what": "anion vacancy", "bonded_sites": ["Al", "Al", "Mg", "Mg"], "nearest_dopant_A": 1.9, "nearest_vacancy_A": 5.9}]}, "layered hexagonal (held flat)": {"r²SCAN+rVV10": {"a_A": 3.333, "c_A": 4.151, "c_over_a": 1.245, "mean_u": 0.5, "least_and_most_buckling_of_a_column_A": [0.0, 0.0], "volume_per_cation_site_A3": 19.96, "by_element": {"Al": {"coordination": 4.6, "bond_A": 1.944, "bader_charge_e": 2.52}, "Mg": {"coordination": 4.0, "bond_A": 2.029, "bader_charge_e": 1.68}, "N": {"coordination": 4.6, "bond_A": 1.952, "bader_charge_e": -2.52}}}, "r²SCAN": {"a_A": 3.337, "c_A": 4.156}, "PBEsol": {"a_A": 3.343, "c_A": 4.162}, "LDA": {"a_A": 3.317, "c_A": 4.12}, "gap_eV": {"r²SCAN+rVV10": 0.49, "r²SCAN": 0.55, "PBEsol": 0.19, "LDA": 0.24, "HSE06": 1.1}, "last_filled_and_first_empty_levels'_shifts_from_the_wurtzite_phase_eV": {"HSE06": [0.92, 0.16]}}, "rock salt": {"search": "PET-MAD relaxed 171 starts, of which 171 kept this phase, and r²SCAN+rVV10 refined 18.", "r²SCAN+rVV10": {"a_A": 4.081, "volume_per_cation_site_A3": 16.99, "by_element": {"Al": {"coordination": 5.6, "bond_A": 2.012, "bader_charge_e": 2.53}, "Mg": {"coordination": 6.0, "bond_A": 2.127, "bader_charge_e": 1.71}, "N": {"coordination": 5.8, "bond_A": 2.023, "bader_charge_e": -2.53}}}, "r²SCAN": {"a_A": 4.086}, "PBEsol": {"a_A": 4.091}, "LDA": {"a_A": 4.055}, "gap_eV": {"r²SCAN+rVV10": 1.39, "r²SCAN": 1.45, "PBEsol": 0.91, "LDA": 0.95, "HSE06": 1.99}, "last_filled_and_first_empty_levels'_shifts_from_the_wurtzite_phase_eV": {"HSE06": [0.51, 0.65]}, "lowest_sites_found": [{"what": "anion vacancy", "bonded_sites": ["Al", "Al", "Al", "Al", "Al", "Al"], "nearest_dopant_A": 4.6, "nearest_vacancy_A": 7.6}, {"what": "anion vacancy", "bonded_sites": ["Al", "Al", "Al", "Al", "Al", "Al"], "nearest_dopant_A": 4.6, "nearest_vacancy_A": 7.6}]}, "zinc blende": {"search": "PET-MAD relaxed 171 starts, of which 171 kept this phase, and r²SCAN+rVV10 refined 13.", "r²SCAN+rVV10": {"a_A": 4.421, "volume_per_cation_site_A3": 21.61, "by_element": {"Al": {"coordination": 3.9, "bond_A": 1.888, "bader_charge_e": 2.48}, "Mg": {"coordination": 3.3, "bond_A": 2.0, "bader_charge_e": 1.66}, "N": {"coordination": 3.9, "bond_A": 1.897, "bader_charge_e": -2.48}}}, "r²SCAN": {"a_A": 4.427}, "PBEsol": {"a_A": 4.432}, "LDA": {"a_A": 4.397}, "gap_eV": {"r²SCAN+rVV10": 1.43, "r²SCAN": 1.51, "PBEsol": 1.07, "LDA": 1.12, "HSE06": 2.12}, "last_filled_and_first_empty_levels'_shifts_from_the_wurtzite_phase_eV": {"HSE06": [0.0, 0.26]}, "lowest_sites_found": [{"what": "anion vacancy", "bonded_sites": ["Al", "Al", "Mg", "Mg"], "nearest_dopant_A": 1.9, "nearest_vacancy_A": 7.0}, {"what": "anion vacancy", "bonded_sites": ["Al", "Al", "Mg", "Mg"], "nearest_dopant_A": 1.9, "nearest_vacancy_A": 7.0}]}}, "r²SCAN+rVV10_structure_of_the_wurtzite_phase": {"cell_A": [[9.442, 0.0, 0.0], [0.0, 10.902, 0.0], [0.0, 0.0, 10.004]], "fractional_positions": {"Al": "0.0014 0.9997 0.0004; 0.1686 0.2463 0.0035; 0.9992 0.1640 0.2503; 0.1594 0.4155 0.2514; 0.9997 0.9988 0.4985; 0.1655 0.2500 0.4970; 0.9984 0.1619 0.7506; 0.1331 0.3973 0.7672; 0.9995 0.5050 0.0026; 0.1670 0.7497 0.0037; 0.0037 0.6699 0.2514; 0.1655 0.9169 0.2506; 0.9991 0.5018 0.5025; 0.1631 0.7558 0.4994; 0.0016 0.6711 0.7517; 0.1643 0.9182 0.7507; 0.3343 0.9983 0.9985; 0.5023 0.2485 0.0013; 0.3292 0.1624 0.2507; 0.4702 0.3915 0.2694; 0.5027 0.2413 0.5016; 0.3341 0.1597 0.7528; 0.3375 0.5015 0.0100; 0.5003 0.7512 0.0024; 0.3337 0.6762 0.2528; 0.5000 0.9184 0.2499; 0.5039 0.7553 0.5019; 0.5029 0.9212 0.7508; 0.6684 0.9992 0.0002; 0.8338 0.2483 0.0006; 0.6705 0.1611 0.2509; 0.6700 0.9969 0.4991; 0.8332 0.2471 0.5027; 0.6679 0.1620 0.7507; 0.8381 0.4133 0.7427; 0.6683 0.5032 0.9287; 0.8379 0.7531 0.0013; 0.8381 0.9185 0.2495; 0.6698 0.5016 0.5123; 0.8369 0.7504 0.5020; 0.6713 0.6800 0.7460; 0.8360 0.9181 0.7499", "Mg": "0.3340 0.9990 0.4979; 0.5026 0.4009 0.7485; 0.3287 0.5057 0.4638; 0.3331 0.6950 0.7562; 0.8528 0.4066 0.2633; 0.6686 0.6924 0.2602", "N": "0.0022 0.0019 0.1890; 0.1653 0.2506 0.1910; 0.9986 0.1661 0.4416; 0.1511 0.4119 0.4395; 0.9999 0.0016 0.6905; 0.1680 0.2487 0.6917; 0.0024 0.1676 0.9399; 0.1707 0.4166 0.9448; 0.0085 0.5074 0.1872; 0.1677 0.7514 0.1920; 0.9999 0.6647 0.4420; 0.1543 0.9150 0.4355; 0.0048 0.5015 0.6946; 0.1537 0.7570 0.6868; 0.0014 0.6674 0.9403; 0.1662 0.9153 0.9430; 0.3325 0.0005 0.1904; 0.5020 0.2445 0.1913; 0.3331 0.1807 0.4350; 0.5138 0.4112 0.4476; 0.3319 0.9968 0.7046; 0.4991 0.2326 0.6876; 0.3347 0.1678 0.9441; 0.5006 0.4175 0.9530; 0.3354 0.4985 0.2060; 0.4907 0.7558 0.1870; 0.3340 0.6834 0.4431; 0.5144 0.9138 0.4353; 0.5127 0.7594 0.6891; 0.3339 0.6629 0.9530; 0.5024 0.9170 0.9421; 0.6687 0.9979 0.1893; 0.8325 0.2401 0.1875; 0.6702 0.1637 0.4408; 0.8313 0.4165 0.4636; 0.6714 0.9997 0.6911; 0.8345 0.2476 0.6938; 0.6672 0.1668 0.9407; 0.8382 0.4157 0.9386; 0.8478 0.7563 0.1873; 0.6695 0.6627 0.4573; 0.8350 0.9154 0.4406; 0.6728 0.5065 0.7132; 0.8387 0.7532 0.6923; 0.6697 0.6715 0.9417; 0.8353 0.9186 0.9399"}}, "run_times": ["one phase's search with PET-MAD, and its r²SCAN+rVV10 relaxations in our DFT code, 6 runs (94 atoms): 396 to 1,266 s each on 8 vCPUs (AMD EPYC 9755, Intel Xeon).", "one route's r²SCAN+rVV10 relaxations and elastic bands in our DFT code, with starts and steps from PET-MAD (94 atoms): 837 s on 8 vCPUs (AMD EPYC 9755).", "r²SCAN+rVV10 single points in our DFT code, with a search for lower electronic states and Bader charges (94 atoms): 495 s on 8 vCPUs (AMD EPYC 9755).", "the phases, bands and saddle relaxed again in r²SCAN, in our DFT code, with steps from PET-MAD (94 atoms): 411 s on 8 vCPUs (AMD EPYC 9755).", "r²SCAN single points in our DFT code, with a search for lower electronic states (94 atoms): 322 s on 8 vCPUs (AMD EPYC 9755).", "the phases, bands and saddle relaxed again in PBEsol, in our DFT code, with steps from PET-MAD (94 atoms): 368 s on 8 vCPUs (AMD EPYC 9755).", "PBEsol single points in our DFT code, with a search for lower electronic states (94 atoms): 194 s on 8 vCPUs (AMD EPYC 9755).", "the phases, bands and saddle relaxed again in LDA, in our DFT code, with steps from PET-MAD (94 atoms): 336 s on 8 vCPUs (AMD EPYC 9755).", "LDA single points in our DFT code, with a search for lower electronic states (94 atoms): 148 s on 8 vCPUs (AMD EPYC 9755).", "HSE06 single points in our DFT code, with a search for lower electronic states (94 atoms): 93 s on one H100."]}